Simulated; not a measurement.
{"formula": "Fe3Zn5", "space_group": "Cmmm", "property": "electric field gradients and quadrupole couplings", "method": {"name": "r²SCAN", "program": "dft", "known_error": "In our tests on 74 crystals, none a known magnet or with a U, 83 quadrupole couplings lay typically 10% from the measured ones, but small ones can be far off, and in four salts with nearly degenerate d orbitals Fe's Mössbauer splittings were mostly 1.6 to 3 times too large."}, "notes": ["The gradients are for atoms at rest. Vzz is the tensor's principal value of largest size. A coupling is the size of eQVzz/h, for the isotope's tabulated quadrupole moment Q (Stone, IAEA, INDC(NDS)-0833, 2021). A site's number counts its element's sites in the structure's order.", "The gradients are those of the magnetic state, whose order, uneven filling of the orbitals or slight distortion can give a site a gradient or an asymmetry that the structure's symmetry forbids. Where it makes a site's atoms differ, the largest is given. An NQR line leaves out the hyperfine field of that order, which would split it.", "The remaining notes are on the crystal's structure and ground state.", "r²SCAN puts the magnetic metals Cr, Fe and Co too low in energy beside many of their compounds, so one that has been made can seem unstable, most of all where that element is among its competing phases.", "r²SCAN can give a metal moments that are too large, or that the real one lacks, and can choose the wrong order."], "caution": "Some of these results are doubtful; see the notes after them.", "values": {"sites": {"Fe1": {"Vzz_1e21_V_per_m2": 1.64, "asymmetry": 0.58}, "Fe2": {"Vzz_1e21_V_per_m2": 3.36, "asymmetry": 0.13}, "Zn1": {"Vzz_1e21_V_per_m2": 3.34, "asymmetry": 0.03, "Vzz_axis": "along b", "isotope": "67Zn", "quadrupole_coupling_size_MHz": 9.85, "highest_NQR_line_MHz": 2.95}, "Zn2": {"Vzz_1e21_V_per_m2": 4.07, "asymmetry": 0.97, "Vzz_axis": "at 48° to its shortest bond (to Zn)", "isotope": "67Zn", "quadrupole_coupling_size_MHz": 12.0, "highest_NQR_line_MHz": 3.19}, "Zn3": {"Vzz_1e21_V_per_m2": 3.06, "asymmetry": 0.98, "isotope": "67Zn", "quadrupole_coupling_size_MHz": 9.04, "highest_NQR_line_MHz": 2.4}}}, "structure": {"cell": {"a": 7.299, "b": 7.7, "c": 3.646}, "sites": [["Fe", "2a", 0, 0, 0], ["Fe", "4h", 0.2423, 0, 0.5], ["Zn", "2b", 0.5, 0, 0], ["Zn", "4e", 0.25, 0.25, 0], ["Zn", "4j", 0, 0.2472, 0.5]], "relaxed_in": "r²SCAN", "starting_structure": "a calculated one from the Alexandria database"}, "ground_state": {"method": "r²SCAN", "program": "dft", "energy_above_hull_meV_per_atom": 18, "magnetic_order": "ferromagnetic"}, "notes_on_the_results": {"notes": ["At Fe1 and Fe2, a coarser mesh of k-points may change the gradient by up to a quarter, or by 0.04 × 10²¹ V/m² where it is small.", "Where the asymmetry is near 1, Vzz's sign and axis say little."]}, "run_times": {"this_property": ["r²SCAN single point with electric field gradients, 2 runs (8 atoms, spin-polarised): 46 s (1,782 k-points) and 76 s (3,840 k-points) on 16 vCPUs (AMD EPYC)."]}}